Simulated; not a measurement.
{"formula": "HfPdSn", "space_group": "P6_3mc", "property": "optical response and colour of a metal", "method": {"name": "r²SCAN", "program": "dft", "known_error": "In our tests on 21 metals, its reflectance near 633 nm missed the measured one by 4 percentage points in the median, but by 19 to 28 in copper, TiN and AuAl₂, and in an earlier test by 38 in VN."}, "notes": ["The spectrum is that of independent particles, without local fields or spin–orbit coupling. The free electrons' damping isn't calculated, but taken as 0.1 eV. The transitions between bands are smeared by 0.1 eV, and their lifetimes, which would smooth peaks and dips, are left out.", "A reflectance is a flat surface's at normal incidence, and the colour is that of its mirror reflection in daylight. They and ε are means over polarisations. The film is free-standing and has that mean ε, and the sunlight is AM1.5G. The sphere is far smaller than the wavelength, and a value for a range is a mean over photon energy.", "The lowest plasmon is taken as the first energy at which ε₁ rises through zero with an ε₂ under 2, or under 5 if that zero is sharp. The strongest peak of energy loss can lie far higher. Over 8 eV ε₁ often grazes zero, so the plasmon can be many eV wide, and another zero could have counted. Its energy hasn't been tested against measurement."], "values": {"unscreened_plasma_energy_of_free_electrons_eV": 2.0, "least_unscreened_plasma_energy_over_polarisations_eV": 1.5, "polarisation_of_plasmon_and_onset": "across c", "lowest_plasmon_eV": 13.56, "interband_onset_eV": null, "reflectance_percent": {"450 nm": 46, "550 nm": 49, "633 nm": 51, "650 nm": 52}, "permittivity_at_633_nm": {"ε1": 13, "ε2": 23}, "interband_ε2": {"0.5 eV": 0.01, "0.75 eV": 4.2, "1 eV": 30, "1.25 eV": 19, "1.5 eV": 12, "2 eV": 22, "3 eV": 17, "5 eV": 11}, "colour_CIELAB": {"L*": 75, "a*": 1, "b*": 2, "C*": 2}, "sunlight_absorbed_by_an_opaque_piece_percent": 51, "daylight_through_a_10_nm_film_percent": 21, "width_of_hyperbolic_range_eV": 0.0, "absorption_of_a_small_sphere_in_water_um2_per_um3": {"400 to 700 nm": 10, "700 to 1350 nm": 3.4}, "mean_interband_ε2_from_800_to_2500_nm": 15}, "structure": {"cell": {"a": 4.478, "c": 6.899}, "sites": [["Hf", "2a", 0, 0, 0], ["Pd", "2b", "1/3", "2/3", 0.15], ["Sn", "2b", "1/3", "2/3", 0.76]], "relaxed_in": "r²SCAN", "starting_structure": "a calculated one from the Open Quantum Materials Database"}, "ground_state": {"method": "r²SCAN", "program": "dft", "energy_above_hull_meV_per_atom": 100, "magnetic_order": "none"}, "notes_on_the_results": {"notes": ["The free electrons' plasma energy is 2.00 eV (2.2 across c and 1.5 along c). The plasmon is given for light polarised across c, where the crystal conducts best. That polarisation's ε₁ first rises through zero at 0.40 eV, but with an ε₂ of 7.2 that is too damped to count as a plasmon. The lowest zero that is sharp, or has little loss, is the plasmon at 13.56 eV.", "Up to 8 eV, the mean ε₂ of the transitions between bands has local peaks of 29 at 1.0 eV and 23 at 2.0 eV. For light polarised across c, the ε₂ of the transitions between bands is already over 1 at 0.3 eV, the lowest energy that is looked at, so no onset is given. But it falls under 1 higher up. Counting only energies below 5 eV, it stays there longest from 0.35 eV, and that stretch ends at 0.67 eV. A clear window, in which it stays under 1 just above the plasmon, is looked for only where the plasmon lies under 5 eV.", "At 633 nm, depending on the polarisation, it reflects 50% across c and 54% along c, a contrast of 4 points.", "The absorption of a small sphere of it in water has no strong, clear peak between 0.5 and 5 eV, but rises to 44 μm² per μm³ by 5 eV. The sphere's plasmon needs ε₁ near −3.5 and a small ε₂.", "From 4.37 eV to 5.06 eV, ε₁ is negative for one polarisation and positive for another, and that is the widest of several such stretches. But to count as hyperbolic it has to be larger in size than ε₂ in both, and no such range is 0.05 eV wide. Within that stretch it comes nearest at 4.72 eV, where ε is 2.3 + 12i across c and −1.7 + 8.6i along c.", "The remaining notes are on the crystal's structure and ground state.", "The crystal lies 100 meV per atom above another structure of this formula, a measured one (COD 1527754) in space group F-43m."]}, "run_times": {"this_property": ["r²SCAN single point with independent-particle optics (6 atoms, 700 k-points, 114 bands, k·p interpolation between the k-points): 93 s on 4 vCPUs (Intel Xeon)."]}}